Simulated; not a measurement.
{"formula": "Ba2CaAl2As4", "space_group": "C2/m", "property": "point defect", "of": {"defect": "interstitial H"}, "method": {"name": "r²SCAN+rVV10 supercell at one k-point, searched from several starting structures in PBEsol, corrected for its size, and set against HSE06's band edges", "program": "VASP 6.6.1, with our DFT code for the band edges and the permittivity, and pydefect 0.10.1 for the correction", "known_error": "Hydrogen's levels were 0.07 eV from measured ones on average in eight semiconductors; formation energies were 0.5 eV off for Schottky and Frenkel pairs, nearly all in halides, and a like calculation of neutral oxygen vacancies was 0.8 eV off."}, "notes": ["Charges from +1 to −1 were calculated, in a supercell of 54 atoms whose images lie 11.0 Å apart. There, at one mean-value k-point, away from Γ, VASP relaxed twelve defect structures with PBEsol, and then, with r²SCAN+rVV10, the best at each charge that the defect held. A relaxation stops, often at its first step in the second functional, once it is predicted to gain under 4 meV more in the first or 8 meV in the second, and that gain is counted. One that runs out of steps may have up to 50 meV left. The size correction (after Kumagai and Oba) uses a static permittivity of 15.1 to 17.9 by axis.", "H₂ is taken as no richer than at 1000 K and 1 bar, and all else is at 0 K.", "Only its likeliest places were calculated, so a lower one may have been missed. Only the nearest neighbours are listed, so longer bonds may be left out."], "caution": "The crystal's structure or ground state is in some doubt; see the notes after the results.", "structure": {"cell": {"a": 15.914, "b": 4.129, "c": 7.767, "beta": 109.65}, "sites": [["Ba", "4i", 0.1235, 0, 0.5445], ["Ca", "2a", 0, 0, 0], ["Al", "4i", 0.3296, 0, 0.0231], ["As", "4i", 0.2106, 0, 0.181], ["As", "4i", 0.475, 0, 0.2502]], "relaxed_in": "r²SCAN+rVV10", "starting_structure": "a calculated one from the Alexandria database"}, "values": {"host_band_gap_eV": 0.84, "stable_charges": [1, -1], "transition_levels": [{"charges": "+1/-1", "above_valence_band_eV": 0.58, "below_conduction_band_eV": 0.26}], "formation_energy_with_fermi_level_at_valence_band_top_eV": {"+1": 0.68, "-1": 1.84}, "formation_energy_with_fermi_level_in_mid_gap_eV": 1.1, "growth_for_these_energies": {"favours_the_defect": "most", "chemical_potentials_from_elements_at_0_K_eV": {"H": -0.71}, "in_equilibrium_with": ["H₂ gas at 1000 K and 1 bar"]}}, "ground_state": {"method": "r²SCAN+rVV10", "program": "our DFT code", "energy_above_hull_meV_per_atom": 5, "magnetic_order": "none"}, "notes_on_the_results": {"notes": ["Aligned by the mean electrostatic potential, HSE06's valence-band top lies 0.21 eV below r²SCAN+rVV10's, and its conduction-band bottom 0.09 eV above r²SCAN+rVV10's, whose gap is 0.53 eV with the supercell's settings. Unless it is said below, a deep level stays put while those edges move, so its depth changes by that edge's shift.", "The level (+1/−1) takes more than one electron at once (negative U), and there the charge 0 lies 0.24 eV higher by a hydrogen-like estimate.", "At a charge of +1, it has 1 As at 1.60 Å. At a charge of −1, it has 3 Ba at 2.49 Å and 1 As at 2.92 Å.", "The remaining notes are on the crystal's structure and ground state.", "At its size, the gap in r²SCAN+rVV10 is typically 20 to 40% too narrow, by our tests, and can be under half the real one."]}, "run_times": {"this_property": ["Our DFT code, r²SCAN single point, 2 runs (9 atoms): 9 s (48 k-points) and 16 s (160 k-points) on 4 vCPUs (AMD EPYC).", "Our DFT code, r²SCAN single point with band energies (9 atoms, 96 k-points, bands at 178 k-points): 15 s on 16 vCPUs (AMD EPYC).", "Our DFT code, r²SCAN single point with band energies, 2 runs (9 atoms, 96 k-points): 19 s (bands at 32 k-points) and 19 s (bands at 26 k-points) on 4 vCPUs (AMD EPYC).", "Our DFT code, HSE06 single point with band energies (9 atoms, 80 k-points, bands at 2 k-points): 2.4 min on 16 vCPUs (AMD EPYC).", "Our DFT code, r²SCAN single point with band energies (9 atoms, 80 k-points, bands at 4 k-points): 10 s on 4 vCPUs (AMD EPYC).", "Our DFT code, r²SCAN DFPT Γ-point phonons, permittivity and Born charges with their ground state (9 atoms, 160 k-points, further k-points of its own for the field's response): 95 s on 16 vCPUs (AMD EPYC).", "pydefect, finite-size charge corrections, 12 runs: 2 s each on 4 vCPUs (Intel Xeon), summing to 24 s.", "Its runs, timed or not, include those on the perfect crystal, and any on an element, but not those behind its hull of competing phases."]}}